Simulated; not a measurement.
{"formula": "C10H6Br2O2", "space_group": "P2_1/c", "property": "relaxed structure and formation energy", "method": {"name": "r²SCAN+rVV10", "program": "dft", "known_error": "On molecular and organic crystals with hydrogen in our tests, none with a Hubbard U, it put 14 formation energies 0.1 eV per atom below their measured enthalpies, and made volumes 5% too small, on average. Its competing phases and elements may have used any of our builds. Put on one zero, their energies agreed within 0.13 meV per atom in nine of ten, but about one magnetic run in fifty ended in another state."}, "notes": ["The hull is built from a list of measured and predicted phases of these elements, in the same method. Most of those were relaxed by a learned potential and then loosely by DFT, which in a few left the potential's cell as it was.", "The formation energy leaves out zero-point energy, which matters with so much hydrogen.", "The cohesive energy is relative to free atoms, and not to free molecules.", "An organic compound can lie far above the hull and still keep, since its bonds change only over high barriers.", "The groups are judged by their atoms' distances, and leave out bonds to metals.", "A label such as C1 counts that element's sites, in the structure's order.", "The formation energy is relative to graphite, H₂ molecules, O₂ molecules and solid Br₂.", "Our list of phases has no other structure of this formula, so none was compared.", "In a crystal of molecules, the gap in r²SCAN+rVV10 was typically 35 to 45% narrower than by G₀W₀ in our tests."], "structure": {"cell": {"a": 8.094, "b": 10.114, "c": 11.793, "beta": 96.96}, "sites": [["C", "4e", -0.0047, 0.2165, 0.4664], ["C", "4e", 0.0238, 0.0263, 0.2109], ["C", "4e", 0.0388, 0.1565, 0.9187], ["C", "4e", 0.071, 0.5901, 0.6632], ["C", "4e", 0.1238, 0.1598, 0.5474], ["C", "4e", 0.1341, 0.5795, 0.3235], ["C", "4e", 0.1945, 0.1, 0.9528], ["C", "4e", 0.2436, 0.5178, 0.406], ["C", "4e", 0.2702, 0.2231, 0.5754], ["C", "4e", 0.4066, 0.1648, 0.6546], ["H", "4e", 0.109, 0.0766, 0.2747], ["H", "4e", 0.1055, 0.0628, 0.5827], ["H", "4e", 0.193, 0.6331, 0.6869], ["H", "4e", 0.1717, 0.6699, 0.2848], ["H", "4e", 0.3651, 0.559, 0.4345], ["H", "4e", 0.371, 0.0687, 0.6847], ["O", "4e", 0.1391, 0.6608, 0.0633], ["O", "4e", 0.3072, 0.1585, 0.0332], ["Br", "4e", 0.3951, 0.6406, 0.9223], ["Br", "4e", 0.4596, 0.2252, 0.2911]], "relaxed_in": "r²SCAN+rVV10", "before_relaxation": {"source": "a measured one from the Crystallography Open Database", "space_group": "P2_1/c", "cell": {"a": 8.234, "b": 10.345, "c": 12.047, "beta": 96.88}, "sites": [["C", "4e", 0.0029, 0.2155, 0.4674], ["C", "4e", 0.0161, 0.0168, 0.2069], ["C", "4e", 0.0419, 0.1598, 0.9189], ["C", "4e", 0.0603, 0.597, 0.6605], ["C", "4e", 0.1287, 0.1621, 0.5469], ["C", "4e", 0.134, 0.5699, 0.3265], ["C", "4e", 0.1978, 0.1042, 0.9529], ["C", "4e", 0.2432, 0.5108, 0.407], ["C", "4e", 0.2712, 0.224, 0.5748], ["C", "4e", 0.4053, 0.17, 0.6536], ["H", "4e", 0.0882, 0.0579, 0.261], ["H", "4e", 0.1112, 0.0828, 0.5799], ["H", "4e", 0.1626, 0.6321, 0.684], ["H", "4e", 0.1631, 0.6471, 0.2945], ["H", "4e", 0.3449, 0.5476, 0.4298], ["H", "4e", 0.37, 0.0859, 0.6794], ["O", "4e", 0.128, 0.6606, 0.0597], ["O", "4e", 0.3069, 0.1599, 0.0318], ["Br", "4e", 0.3999, 0.6438, 0.9195], ["Br", "4e", 0.4556, 0.2189, 0.2835]]}}, "values": {"formation_energy_eV_per_atom": -0.128, "energy_above_hull_meV_per_atom": 286, "cohesive_energy_eV_per_atom": 5.12, "band_gap_eV": 2.88, "gap_is_direct": true, "least_direct_gap_eV": 2.88, "density_g_per_cm3": 2.2, "volume_Å3_per_atom": 11.98, "magnetic_order": "none", "covalent_groups_of_non_metals_per_formula_unit": {"C10H6Br2O2": 1}, "dimensions_of_bonding": 0, "is_polar": false, "nearest_neighbours_Å": {"C–H": 1.08, "C–O": 1.24, "C–C": 1.35, "C–Br": 1.95}, "neighbours": {"C1, C7 and C9": "1 O at 1.24 to 1.37 Å and 2 C at 1.35 to 1.48 Å", "C2, C4, C5, C6 and C8": "1 H at 1.08 Å and 2 C at 1.35 to 1.44 Å (C–C–C 118 to 121°)", "C3": "3 C (2 at 1.40 and 1 at 1.46 Å)", "C10": "1 H at 1.09 Å, 1 C at 1.48 Å and 2 Br at 1.95 and 1.96 Å", "H1, H2, H3, H4, H5 and H6": "1 C at 1.08 to 1.09 Å", "O1": "1 C at 1.24 Å", "O2": "2 C at 1.34 and 1.37 Å (119° apart)", "Br1 and Br2": "1 C at 1.95 to 1.96 Å"}, "lowest_mixture_of_other_formulas": [{"formula": "(H3O)Br", "space_group": "R3m", "share_of_atoms": 0.5, "formation_energy_eV_per_atom": -0.827, "structure_is_from": "the Materials Project"}, {"formula": "C", "share_of_atoms": 0.5}], "energy_above_that_mixture_meV_per_atom": 286}, "measured": ["Measured at 292 K: a = 8.234 Å, b = 10.345 Å, c = 12.047 Å and β = 96.88° (Huang et al., Acta Crystallographica E, 2005; COD 2207354). The relaxed volume is 5.9% smaller. In the measured cell, the relaxed fractional coordinates put every atom but H within 0.13 Å of its measured place, and every H within 0.30 Å. A measured place of H is often rough, above all where it was found with X-rays, which hardly see H and put it too near the atom that it is bonded to."], "notes_on_the_results": {"notes": ["DFT reaches this structure both by itself and after a learned potential has taken the relaxation's first steps. No distortion of lower symmetry was looked for, except any that an order of spins or orbitals brings, so the crystal may be unstable against one.", "Its volume ends 6% smaller than in the measured structure from which it began. The calculation leaves out thermal and zero-point expansion.", "The strongest bonds, judged by their lengths, form separate C₁₀H₆O₂Br₂ groups, and the shortest contact between those is H–O at 2.29 Å. Between atoms other than H it is O–Br at 2.82 Å.", "No moments survive from a start with parallel spins.", "The band gap is direct, at the zone-boundary point k = (0.5, 0, 0). Here k is in the reciprocal axes of the conventional cell."]}, "run_times": {"relaxation_and_ground_state": ["The learned potential PET-MAD, first guess at the structure, which DFT may not use (80 atoms): 67 s on 4 vCPUs (AMD EPYC).", "r²SCAN+rVV10 single point, 2 runs (80 atoms, 12 k-points, spin-polarised): 22 to 36 s each on 16 vCPUs (Intel Xeon).", "r²SCAN+rVV10 relaxation, 4 runs (80 atoms): from 17 s (12 k-points, 2 steps) to 68 s (12 k-points, 13 steps) on 16 vCPUs, summing to 2.3 min.", "r²SCAN+rVV10 single point with band energies, 3 runs (80 atoms, 12 k-points): from 12 s (bands at 17 k-points) to 46 s (bands at 50 k-points) on 16 vCPUs, summing to 73 s.", "Together these used 76 vCPU-minutes."]}}